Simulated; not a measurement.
{"material": "amorphous SiO₂/largely crystalline HfO₂ with an oxide layer of 75% Ba and 25% Rb", "family": "dipole layers between amorphous silica and largely crystalline hafnia", "design": {"dopant": "Ba", "codopant": "Rb", "share": 25}, "added_cations_1e14_per_cm2": {"Ba": 5.44, "Rb": 1.81}, "method": "Learned potentials made this structure. NEP89 quenched the two films, and PET-MAD relaxed them, and then, with every mass set to 25 u, melted the middle of the stack at 5000 K, held it at 3200 K for 4.5 ps, cooled it to 1400 K in 9 ps and then to 100 K, and relaxed it. r²SCAN at 500 eV (PAW, Γ point, dipole correction) then relaxed it for up to 12 steps, towards 0.12 eV/Å. Atoms tagged 0 stayed where the potentials put them, and those tagged 2 moved as one body. The undoped stacks' and crystalline oxides' values were calculated beforehand in the DFT code, with the same PAW files. A threshold shift is the vacuum step of a blank, which is the same stack with a layer of HfO₂, less this stack's.", "check_against_measurements": "This method missed its check: for six elements, differences between mean shifts were 0.32 V off, where 0.25 was allowed and predicting no change gives 0.44. That supports a large change's direction, and not its size. The other quantities are unchecked. No measured shift was compared for Ba. No measured shift was compared for Rb.", "limits": "There is no silicon channel, gate metal or fixed charge, and the layer was put at the interface by hand. The potentials have no explicit long-range electrostatics. PET-MAD's energies favour large dipoles more than r²SCAN's do, so it probably exaggerates differences between layers. The slab's free faces can set its gap. The melt's height is fixed by an assumed volume for each oxide, which the added thickness mostly repeats.", "note": "This is one small glass. Its step scatters from glass to glass by 0.6 to 1.2 V, depending on the layer, so only the mean of many is a prediction. A state's shares are as the DFT code divides it among the atoms, and another division would give other shares.", "zero_of_the_shifts": "The blank only adds HfO₂ to HfO₂, which should shift nothing, yet its vacuum step lies 0.26 ± 0.05 V from that of the stack with no layer, for an unknown cause. So the zero of these shifts is unsure by about that much, and those from the blank were mostly more negative than the measured ones.", "threshold_shift_of_all_cells_V": {"mean": -1.419, "standard_error": 0.091, "cells": 123, "mean_from_the_stack_with_no_layer": -1.155}, "r2SCAN": {"vacuum_step_hafnia_less_silica_eV": 0.168, "slab_gap_eV": 3.402, "highest_filled_state_shares": {"Si": 0.0, "O": 0.94, "Hf": 0.02, "Rb": 0.0, "Ba": 0.04}, "lowest_empty_state_shares": {"Si": 0.19, "O": 0.69, "Hf": 0.01, "Rb": 0.03, "Ba": 0.08}, "threshold_shift_V": -2.189, "largest_force_left_eV_per_angstrom": 0.057, "dopants": {"Ba": {"effective_coordination_number": 4.94, "oxygen_bond_angstrom": 2.668, "share_of_its_oxygens_on_Si": 0.64, "share_of_its_oxygens_on_Hf": 0.6}, "Rb": {"effective_coordination_number": 5.91, "oxygen_bond_angstrom": 2.959, "share_of_its_oxygens_on_Si": 0.83, "share_of_its_oxygens_on_Hf": 0.58}}, "Si_O_Si_bridges": 41, "oxygens_on_one_Si": 14, "O_O_bonds": 0}, "structure_from_the_learned_potentials": {"cell_angstrom": [10.5, 10.5, 30.0], "elements": "Si O O Si O O Si O O O O O O O O O O O Si Si O Si O O O O Si Si O O Si O O Si Si O Si O Si Si O O O O Si Si O O O O O O O Si Si O O O Si Si Si O O Si O O O Si O O O Si O Hf Hf O Hf O O O Hf O O Hf O O O O O O Hf Hf Hf O O O O Hf O Hf Hf O O Hf Hf O O Hf O Hf Hf O Hf O Hf O Hf O O O O O Hf O O Hf O O O Hf O O O O O O O O O O O Hf O Hf Rb O O Ba O O Ba Rb O Ba Ba Ba Ba O O", "tags": "110110010111001001101111011001000100010100000111100100100011011010001010111222122112212221121211222211121221122221121111221122121121211221221112111111111111111", "positions_angstrom": [[8.055, 0.374, 15.474], [3.407, 6.634, 10.03], [6.627, 9.704, 5.627], [0.619, 1.02, 11.37], [4.11, 8.216, 11.834], [6.718, 4.893, 7.821], [4.509, 2.993, 8.534], [5.897, 2.893, 9.382], [7.6, 8.615, 7.918], [1.567, 4.049, 10.956], [1.902, 1.761, 12.083], [6.595, 8.706, 10.393], [5.556, 5.339, 5.483], [1.045, 4.351, 6.144], [4.291, 9.982, 10.134], [8.348, 3.036, 8.484], [1.243, 9.675, 5.758], [7.485, 4.516, 10.519], [2.495, 9.538, 16.039], [0.204, 8.68, 6.534], [9.09, 0.626, 16.729], [5.252, 9.23, 11.216], [10.22, 0.16, 12.349], [8.242, 6.77, 9.64], [4.457, 6.346, 7.603], [10.217, 2.255, 10.678], [2.79, 7.392, 11.298], [7.862, 9.688, 6.704], [9.864, 2.401, 6.447], [9.92, 4.868, 9.883], [4.021, 10.445, 8.643], [7.293, 3.114, 6.036], [2.915, 6.08, 5.51], [0.387, 3.59, 9.943], [3.371, 5.82, 8.666], [4.822, 3.277, 6.954], [7.117, 3.914, 9.064], [7.9, 1.589, 14.413], [1.555, 5.878, 6.4], [8.72, 5.626, 10.696], [3.652, 4.265, 9.083], [3.831, 10.454, 5.523], [1.917, 5.953, 7.981], [3.85, 1.557, 8.733], [6.113, 4.17, 6.482], [1.629, 3.388, 12.454], [1.026, 0.084, 10.086], [2.406, 6.514, 12.614], [5.81, 10.088, 12.426], [1.891, 1.73, 6.376], [5.171, 9.845, 7.662], [2.976, 3.975, 13.186], [8.015, 0.734, 7.192], [0.844, 2.901, 6.88], [3.112, 5.523, 13.82], [9.223, 9.119, 6.026], [2.683, 10.059, 7.808], [0.941, 3.118, 8.494], [0.401, 9.128, 9.748], [7.908, 8.319, 9.493], [2.395, 0.167, 6.321], [4.624, 5.768, 14.263], [2.104, 5.589, 15.1], [8.362, 2.306, 7.013], [1.371, 8.131, 10.726], [4.749, 7.971, 5.604], [0.517, 7.113, 6.142], [4.431, 6.442, 5.989], [8.598, 9.425, 14.933], [0.293, 8.938, 8.141], [9.27, 9.067, 10.146], [5.069, 9.499, 6.063], [10.066, 0.043, 20.935], [5.874, 9.154, 20.349], [5.197, 0.32, 17.49], [3.626, 9.168, 22.697], [4.744, 7.419, 22.986], [6.108, 0.416, 24.458], [2.318, 4.774, 20.147], [3.625, 5.673, 22.698], [4.741, 0.418, 22.983], [7.394, 6.227, 16.168], [8.868, 5.634, 19.283], [7.407, 9.162, 24.087], [3.626, 2.17, 22.696], [5.695, 5.621, 19.236], [8.876, 5.665, 22.698], [6.153, 2.162, 22.5], [8.551, 0.412, 24.509], [4.753, 7.496, 20.909], [1.355, 9.527, 20.447], [2.158, 9.166, 24.091], [0.505, 5.839, 20.139], [3.302, 3.92, 24.51], [5.073, 9.202, 18.504], [0.687, 6.029, 18.12], [8.551, 3.91, 24.508], [4.741, 3.921, 22.984], [8.556, 7.414, 24.515], [7.404, 2.161, 24.084], [10.181, 9.319, 16.862], [7.41, 7.748, 20.437], [3.211, 8.289, 15.31], [2.156, 2.168, 24.086], [1.929, 6.791, 16.71], [0.86, 3.919, 24.46], [8.878, 9.162, 22.697], [9.093, 6.173, 17.261], [2.125, 7.484, 20.096], [9.995, 7.414, 22.989], [9.991, 3.913, 22.984], [0.907, 9.157, 22.507], [7.406, 5.663, 24.087], [0.138, 9.713, 18.791], [8.918, 9.063, 19.86], [3.308, 7.421, 24.517], [5.828, 2.318, 20.376], [10.119, 7.579, 20.852], [1.167, 2.475, 18.803], [7.421, 10.38, 19.724], [6.154, 9.16, 22.503], [6.114, 7.414, 24.46], [1.803, 2.734, 20.525], [7.35, 3.597, 20.403], [6.11, 3.917, 24.458], [2.156, 5.669, 24.09], [10.421, 7.376, 16.007], [0.903, 2.162, 22.502], [4.518, 3.639, 20.851], [7.196, 5.649, 20.44], [6.154, 5.664, 22.502], [1.857, 8.765, 17.348], [0.904, 5.662, 22.504], [3.528, 0.277, 16.384], [10.489, 3.911, 20.852], [3.302, 0.42, 24.508], [8.875, 2.161, 22.694], [2.324, 0.675, 20.524], [0.864, 7.413, 24.465], [0.86, 0.418, 24.459], [8.793, 8.251, 17.954], [3.685, 6.186, 19.764], [3.523, 6.181, 17.759], [9.992, 0.413, 22.985], [4.112, 1.27, 13.721], [0.352, 3.508, 13.369], [5.54, 2.071, 18.341], [5.921, 7.982, 14.833], [5.051, 0.452, 20.889], [6.502, 0.069, 16.055], [9.184, 2.518, 18.784], [1.196, 2.659, 16.058], [1.116, 10.094, 15.38], [10.36, 8.22, 13.423], [8.677, 4.237, 14.262], [7.91, 1.016, 11.928], [5.475, 4.726, 16.874], [9.341, 4.304, 16.667], [8.966, 6.09, 12.186]]}, "structure_after_r2SCAN": {"cell_angstrom": [10.5, 10.5, 30.0], "elements": "Si O O Si O O Si O O O O O O O O O O O Si Si O Si O O O O Si Si O O Si O O Si Si O Si O Si Si O O O O Si Si O O O O O O O Si Si O O O Si Si Si O O Si O O O Si O O O Si O Hf Hf O Hf O O O Hf O O Hf O O O O O O Hf Hf Hf O O O O Hf O Hf Hf O O Hf Hf O O Hf O Hf Hf O Hf O Hf O Hf O O O O O Hf O O Hf O O O Hf O O O O O O O O O O O Hf O Hf Rb O O Ba O O Ba Rb O Ba Ba Ba Ba O O", "tags": "110110010111001001101111011001000100010100000111100100100011011010001010111222122112212221121211222211121221122221121111221122121121211221221112111111111111111", "positions_angstrom": [[7.454, 0.802, 15.21], [3.382, 6.654, 10.013], [6.627, 9.704, 5.627], [0.484, 1.086, 11.335], [4.048, 8.185, 11.834], [6.718, 4.893, 7.821], [4.509, 2.993, 8.534], [5.897, 2.891, 9.378], [7.6, 8.615, 7.918], [1.474, 4.077, 10.961], [1.693, 1.84, 12.15], [6.546, 8.71, 10.4], [5.556, 5.339, 5.483], [1.045, 4.351, 6.144], [4.226, 9.933, 10.113], [8.348, 3.036, 8.484], [1.243, 9.675, 5.758], [7.486, 4.527, 10.511], [1.925, 9.943, 15.894], [0.204, 8.68, 6.534], [8.467, 1.137, 16.447], [5.182, 9.217, 11.217], [10.042, 0.205, 12.239], [8.156, 6.764, 9.549], [4.457, 6.346, 7.603], [10.115, 2.297, 10.579], [2.703, 7.426, 11.246], [7.862, 9.688, 6.704], [9.864, 2.401, 6.447], [9.89, 4.923, 9.779], [4.021, 10.445, 8.643], [7.293, 3.114, 6.036], [2.915, 6.08, 5.51], [0.332, 3.625, 9.909], [3.371, 5.82, 8.666], [4.822, 3.277, 6.954], [7.117, 3.914, 9.064], [7.244, 2.009, 14.14], [1.555, 5.878, 6.4], [8.704, 5.673, 10.616], [3.652, 4.265, 9.083], [3.831, 10.454, 5.523], [1.917, 5.953, 7.981], [3.85, 1.557, 8.733], [6.113, 4.17, 6.482], [1.306, 3.453, 12.481], [0.956, 0.151, 10.063], [2.129, 6.598, 12.496], [5.669, 10.128, 12.406], [1.891, 1.73, 6.376], [5.171, 9.845, 7.662], [2.514, 4.11, 13.372], [8.015, 0.734, 7.192], [0.844, 2.901, 6.88], [2.585, 5.714, 13.855], [9.223, 9.119, 6.026], [2.683, 10.059, 7.808], [0.941, 3.118, 8.494], [0.354, 9.186, 9.734], [7.86, 8.322, 9.498], [2.395, 0.167, 6.321], [4.053, 6.005, 14.373], [1.404, 5.959, 14.938], [8.362, 2.306, 7.013], [1.351, 8.202, 10.634], [4.749, 7.971, 5.604], [0.517, 7.113, 6.142], [4.431, 6.442, 5.989], [8.112, 9.921, 14.638], [0.293, 8.938, 8.141], [9.226, 9.06, 10.115], [5.069, 9.499, 6.063], [9.003, 0.593, 20.544], [4.886, 9.637, 20.03], [4.761, 0.717, 17.382], [2.606, 9.761, 22.363], [3.723, 8.012, 22.652], [5.088, 1.01, 24.125], [1.313, 5.166, 19.92], [2.604, 6.266, 22.364], [3.721, 1.011, 22.65], [6.715, 6.678, 15.827], [7.967, 6.211, 18.959], [6.386, 9.755, 23.753], [2.606, 2.764, 22.362], [4.885, 6.248, 19.01], [7.856, 6.258, 22.364], [5.132, 2.756, 22.166], [7.53, 1.005, 24.175], [3.764, 8.053, 20.602], [0.423, 9.961, 20.157], [1.138, 9.76, 23.757], [-0.397, 6.381, 19.875], [2.282, 4.513, 24.176], [4.095, 9.601, 18.214], [-0.142, 6.518, 17.874], [7.53, 4.504, 24.174], [3.72, 4.514, 22.65], [7.535, 8.007, 24.181], [6.383, 2.755, 23.751], [9.526, 9.804, 16.525], [6.496, 8.365, 20.149], [2.425, 8.614, 15.086], [1.135, 2.762, 23.752], [1.232, 7.215, 16.555], [-0.161, 4.512, 24.126], [7.857, 9.755, 22.363], [8.358, 6.679, 16.965], [1.214, 7.84, 19.911], [8.974, 8.007, 22.655], [8.97, 4.507, 22.651], [-0.114, 9.75, 22.173], [6.386, 6.256, 23.753], [-0.673, 10.154, 18.481], [7.979, 9.622, 19.405], [2.287, 8.014, 24.183], [4.864, 2.96, 20.06], [9.167, 8.184, 20.497], [0.137, 2.896, 18.502], [6.342, 10.828, 18.941], [5.134, 9.753, 22.169], [5.094, 8.007, 24.126], [0.715, 3.199, 20.226], [6.417, 4.168, 20.116], [5.089, 4.51, 24.124], [1.135, 6.262, 23.756], [9.768, 7.825, 15.754], [-0.118, 2.755, 22.168], [3.614, 4.385, 20.498], [6.373, 6.233, 20.192], [5.133, 6.257, 22.168], [1.24, 9.181, 17.196], [-0.117, 6.256, 22.17], [3.083, 0.578, 16.132], [9.442, 4.451, 20.538], [2.281, 1.013, 24.175], [7.855, 2.754, 22.36], [1.323, 1.148, 20.314], [-0.156, 8.006, 24.131], [-0.16, 1.012, 24.126], [7.996, 8.761, 17.545], [2.834, 6.479, 19.639], [2.67, 6.408, 17.643], [8.971, 1.006, 22.651], [4.153, 1.661, 13.653], [-0.108, 3.569, 13.161], [4.764, 2.627, 18.032], [5.257, 8.403, 14.722], [4.187, 1.038, 20.514], [5.932, 0.461, 15.801], [8.208, 3.06, 18.429], [0.646, 2.935, 15.912], [0.557, 10.568, 15.252], [10.216, 8.351, 13.305], [8.197, 4.541, 14.054], [7.762, 1.086, 11.876], [4.834, 5.157, 16.728], [8.582, 4.768, 16.436], [8.937, 6.237, 12.063]]}, "run_times": ["melt and quench of 2 cells with the learned potential PET-MAD, 64 runs (159 atoms): 1,761 to 6,635 s each on 4 vCPUs (AMD EPYC, Intel Xeon).", "r²SCAN relaxation, 123 runs (159 atoms): 126 to 4,817 s each on 16 vCPUs (AMD EPYC, Intel Xeon).", "HSE06 single point, 4 runs (159 atoms): 655 to 1,001 s each on 16 vCPUs (Intel Xeon)."]}